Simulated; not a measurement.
{"reaction": "[Pt(NO₃)(H₂O)₃]⁺ + NO₃⁻ ⇌ [Pt(NO₃)₂(H₂O)₂] + H₂O", "what": "Binding of NO₃⁻, to give Pt(II) with 2 × nitrate, at a net charge of 0", "ligand": {"name": "nitrate", "as_a_neutral_molecule": "HNO₃", "SMILES_without_its_movable_protons,_and_with_its_donors_numbered": "[O-:1][N+]([O-:2])=[O:3]"}, "about": "An equilibrium in water at 25 °C and infinite dilution, of the sort that decides what wet etches, cleans and polishes dissolve and keep in solution. A complex here has one central atom, and is given in its lowest form found, with whatever number of bound waters that has. Ions and ligands are crossed to fill series, so many of these species would really precipitate, polymerise or react further, or form too slowly to be seen, and none of that is considered.", "series": ["Binding of NO₃⁻, to give M(II) with 2 × nitrate, at a net charge of 0", "Binding of L, with a charge of −1, to give Pt(II) with 2 × L, at a net charge of 0", "Binding of NO₃⁻, to give Pt(II) with n × nitrate, at a net charge of +2 − n"], "method": {"solvent": "There are two models of the water, both inside a continuum. The fuller one gives each solute 12 explicit outer waters, beyond any that are bound to its centre. The other has no outer waters. The continuum has no hydrogen bonds, and hydrates small or highly charged ions too weakly, so without outer waters a reaction that neutralises charge is often too favourable by many powers of ten.", "structures": "The learned potential OrbMol-v2, with a cheap continuum and corrections from DFT, searched the number of bound waters, the donors, the protons' places, the shape and the conformation. The lowest forms were then relaxed in B3LYP-D4 by PySCF, in C-PCM water with SMD's radii, with def2-SVP on H to F, def2-TZVP on heavier atoms (less the main groups' f functions), and diffuse functions on N, chalcogens and halogens. They were ranked by their free energy in ωB97M-V, the main method, less 8 kJ/mol for each bound water, which is our estimate of its gain from outer waters. The lowest was given outer waters, as were any close second and any likely form with one or two more bound waters, which may last only among outer ones. The lowest of those was then taken, by that method and the potential's vibrations, or by DFT's own where those were in doubt. It's used in every method. The model with no outer waters uses the form from which that cluster was begun, which needn't be its own lowest. Except under its clusters, a species is described below as it is with no outer waters.", "outer_waters": "The learned potential searched about 250 arrangements of the outer waters on that form, and B3LYP-D4 relaxed the whole of the likeliest cluster in which the solute keeps its protons and ligands. Its vibrations are from one-sided differences of DFT's forces, less the potential's estimate of their anharmonic error. A solute X has the chemical potential of X(H₂O)₁₂, less that of (H₂O)₁₂ at a twelfth of the liquid's concentration. One minimum so stands for the liquid's many arrangements. Bound waters may come off as it relaxes, which leaves more than 12 outer ones, and those further ones are subtracted at water's own chemical potential. The solute's conformation isn't searched again among the waters, so it may keep an inner hydrogen bond that they would really open. A free ligand, or an ion with only water's ligands, usually has the mean of two or three independent searches. Any CCSD(T) value with outer waters is ωB97M-V's, plus what CCSD(T) changes in the reaction without them, in which each proton is for this counted as H₃O⁺ less H₂O. There is none if a species has another form among the waters.", "free_energies": "All methods share the terms for nuclear motion: a rigid rotor with B3LYP-D4's unscaled harmonic vibrations, from differences of its forces, with Grimme's free-rotor entropy for modes under about 100 cm⁻¹. Small imaginary wavenumbers, which waters' nearly free turns often give, count as real. The terms include the spin's multiplicity and the symmetry number, which for a complex and its clusters is that of its donors on the nearest ideal polyhedron, halved if it's chiral and its ligand isn't. A linear complex has the whole molecule's, if that is larger. Other forms, conformers and orbital degeneracy aren't counted. Solutes are at 1 mol/L, and water is the pure liquid.", "energies": "Final energies are single points by PySCF, in the def2-TZVPD basis with density fitting, in SMD's continuum of water at 25 °C, with SMD18's radii for Br and I and at least 2 Å for each metal. Elements past Kr have def2's scalar-relativistic core potentials, and there is no other relativity, no spin–orbit coupling and no counterpoise correction. The second continuum is C-PCM, with 1.2 times the van der Waals radii (1.32 Å for H, and at least 2.4 Å for metals) and no surface tensions. The values in a vacuum are on the same structures. There most ions with two or more negative charges don't bind their last electrons, which only the basis holds in. CCSD(T) is a composite estimate of its basis limit in a vacuum, with ωB97M-V's solvation energy added: Hartree–Fock in quadruple zeta, MP2's correlation extrapolated from triple and quadruple zeta (both by PySCF), and Psi4's DLPNO-CCSD(T) less its local MP2 in triple zeta, with its normal cut-offs, but for a tight one on pairs and looser ones on triples. The bases are jun-cc-pV(n+d)Z for H, B to F and Al to Cl, cc-pwCVnZ for the d block, and aug-cc-pwCVnZ less its highest diffuse shell for the heavier p block, with core potentials from Cu on. The d block's outer cores and the heavier p block's d shells are correlated, and other cores are frozen. On 14 small reactions of ours, the local approximation was 0.014 eV (0.6% of their mean size) from canonical CCSD(T) on average, and at most 0.04 eV (3%), and bound every complex a little too weakly.", "water": "With outer waters, a water molecule's chemical potential is the step from (H₂O)₁₂ to (H₂O)₁₃, by the means of about 16 searches of each. Without them, it's that of one molecule in the continuum, at 55.34 mol/L.", "properties": "Charges, spins and Wiberg's bond orders are of ωB97M-V's orbitals in SMD, in intrinsic atomic orbitals that are built on the free atoms' Hartree–Fock orbitals. The frontier levels are that calculation's too, where the lowest empty one is often a diffuse state, and the dipole is about the centre of mass.", "tests": "Of 464 species that were searched again with twice the starts, 13 came out over 14 kJ/mol lower with outer waters, which is 2.5 powers of ten in a constant, and 13 as much higher. The largest fall was 25 kJ/mol. Of 925 searches of outer waters on ions that had several, 1 ended over 25 kJ/mol above their middle one, or the lower of two. Such a stray is left out, but wouldn't be noticed in a complex with a ligand, which nearly always has only one. In 189 reactions with no outer waters, ωB97M-V/def2-QZVPPD was 2.9 kJ/mol from the main method on average (4.2% of their free energies' mean size). In 189 reactions with no outer waters, ωB97M-V by Psi4 was 0.9 kJ/mol from the main method on average (1.3% of their free energies' mean size).", "runs": "The runs below include those on rival forms, whose warnings needn't apply to the forms that are used."}, "results": [{"model": "with 12 outer waters", "equation": "[Pt(NO₃)(H₂O)₃]⁺ + NO₃⁻ ⇌ [Pt(NO₃)₂(H₂O)₂] + H₂O", "known_error": "Against 553 binding constants that were measured, or follow from measured constants, ωB97M-V's values with 12 outer waters were 2.5 powers of ten off on average (50% of their mean size), with a mean error of +1.8. The other methods' average misses were: PBE0-D3(BJ) 3.3, r²SCAN-D4 2.9, CCSD(T) 2.5 (on 131). Between like-charged cases that differ only in the ion or the ligand, the 2741 changes were off by 67% of their measured mean size, and 92% of the 1754 of a power of ten or more had the right sign. Within one oxidation state, the 2708 changes were off by 67% of their measured mean size, and 92% of the 1736 of a power of ten or more had the right sign. The check of ωB97M-V, whose marks were 2 powers of ten, 50% and 85%, was missed. For the 270 with a ligand that we class, like this one, as binding by one donor, the mean error was +0.3, with a standard deviation of 1.9. For the 47 with this case's charges, the mean error was +0.0, with a standard deviation of 2.1. For the 27 with this ligand, the mean error was +0.6, with a standard deviation of 1.5. Too few have this ion to give an error for those.", "scatter": "Independent searches of one solute's outer waters scatter by about 6 kJ/mol, which here is a standard deviation of about 1.5 in the value.", "log₁₀ K of binding": {"ωB97M-V": -2.4, "PBE0-D3(BJ)": -2.1, "r²SCAN-D4": -2.0, "CCSD(T)": -1.4}, "agreement": "The 4 methods agree in sign, and span 1.0, or 42% of ωB97M-V's value. They share the structures and the model of the water, whose errors aren't in that spread."}, {"model": "with no outer waters", "equation": "[Pt(NO₃)(H₂O)₃]⁺ + NO₃⁻ ⇌ [Pt(NO₃)₂(H₂O)₂] + H₂O", "known_error": "Against 553 binding constants that were measured, or follow from measured constants, ωB97M-V's values with no outer waters were 9.3 powers of ten off on average (185% of their mean size), with a mean error of +9.3. The other methods' average misses were: PBE0-D3(BJ) 10.0, r²SCAN-D4 10.1, LC-ωPBE-D3(BJ) 10.4, CCSD(T) 9.1 (on 188). Between like-charged cases that differ only in the ion or the ligand, the 2741 changes were off by 121% of their measured mean size, and 93% of the 1754 of a power of ten or more had the right sign. Within one oxidation state, the 2708 changes were off by 120% of their measured mean size, and 93% of the 1736 of a power of ten or more had the right sign. The check of ωB97M-V, whose marks were 2 powers of ten, 50% and 85%, was missed. For the 270 with a ligand that we class, like this one, as binding by one donor, the mean error was +6.9, with a standard deviation of 5.1. For the 47 with this case's charges, the mean error was +7.4, with a standard deviation of 4.2. For the 27 with this ligand, the mean error was +2.0, with a standard deviation of 1.7. Too few have this ion to give an error for those.", "log₁₀ K of binding": {"ωB97M-V": 2.7, "PBE0-D3(BJ)": 3.4, "r²SCAN-D4": 5.2, "LC-ωPBE-D3(BJ)": 2.3, "CCSD(T)": 3.8}, "agreement": "The 5 methods agree in sign, and span 2.9, or 107% of ωB97M-V's value. They share the structures and the model of the water, whose errors aren't in that spread.", "in_another_continuum": {"ωB97M-V in C-PCM": 6.7}}], "free_energy's_parts_kJ_per_mol": {"ωB97M-V energy in a vacuum": -548.2, "ωB97M-V SMD solvation": 517.6, "B3LYP-D4 nuclear motion, with spin and symmetry": 15.0, "total with no outer waters": -15.6, "ωB97M-V change to the model with outer waters": 29.5, "total with 12 outer waters": 13.8}, "second_search": {"about": "The species were searched again, with twice the starts and other random numbers, and their outer waters once more. The record's other values are the first search's.", "equation": "[Pt(NO₃)(H₂O)₃]⁺ + NO₃⁻ ⇌ [Pt(NO₃)₂(H₂O)₂] + H₂O", "ωB97M-V's log₁₀ K of binding": {"with 12 outer waters": -3.0, "with no outer waters": 2.9}, "ωB97M-V_free_energy_above_the_first_search's_form_with_no_outer_waters_kJ_per_mol": {"[Pt(NO₃)(H₂O)₃]⁺": 1.1, "NO₃⁻": 0.0, "[Pt(NO₃)₂(H₂O)₂]": 0.1}}, "species": [{"species": "[Pt(NO₃)(H₂O)₃]⁺", "spin": "singlet", "spins_tried": ["singlet"], "coordination_number": 4, "shape": "square planar", "opposite_each_other": ["H₂O and H₂O", "H₂O and O of NO₃"], "bonds_to_the_centre": [{"donor": "O of NO₃", "B3LYP-D4_lengths_Å": [2.017], "ωB97M-V_bond_orders": [0.41]}, {"donor": "H₂O", "B3LYP-D4_lengths_Å": [2.035, 2.048, 2.05], "ωB97M-V_bond_orders": [0.39, 0.36, 0.36]}], "ωB97M-V_charges_e": {"Pt": 0.96, "NO₃": -0.65, "H₂O, on average": 0.23}, "most_positive_proton": {"on": "O", "ωB97M-V_charge_e": 0.459, "B3LYP-D4_bond_length_Å": 0.976}, "ωB97M-V_levels_eV": {"highest filled": -10.175, "lowest empty": 0.179}, "ωB97M-V_dipole_D": 16.91, "ωB97M-V_SMD_solvation_energy_kJ_per_mol": -387.1, "CCSD_T1_diagnostic": 0.0179, "B3LYP-D4_zero_point_energy_kJ_per_mol": 247.0, "symmetry_number": 2, "searched": {"relaxations by the learned potential": 528, "constitutions ranked by DFT": 17, "forms that DFT began to relax": 10}, "its_clusters_with_outer_waters": [{"hydrogen_bonds_given_to_the_outer_waters": 5, "hydrogen_bonds_taken_from_them": 4, "ωB97M-V_charge_on_them_e": 0.46, "B3LYP-D4_bonds_to_the_centre_Å": {"O of NO₃": [2.039], "H₂O": [2.029, 2.032, 2.058]}, "ωB97M-V_chemical_potential_less_that_with_no_outer_waters_kJ_per_mol": -45.5}]}, {"species": "NO₃⁻", "spin": "singlet", "ωB97M-V_most_negative_donor's_charge_e": -0.6, "ωB97M-V_levels_eV": {"highest filled": -9.76, "lowest empty": 1.329}, "ωB97M-V_dipole_D": 0.0, "ωB97M-V_SMD_solvation_energy_kJ_per_mol": -255.6, "CCSD_T1_diagnostic": 0.0188, "B3LYP-D4_zero_point_energy_kJ_per_mol": 36.6, "symmetry_number": 6, "searched": {"relaxations by the learned potential": 132, "constitutions ranked by DFT": 1, "forms that DFT began to relax": 1}, "its_clusters_with_outer_waters": [{"hydrogen_bonds_given_to_the_outer_waters": 0, "hydrogen_bonds_taken_from_them": 5, "ωB97M-V_charge_on_them_e": -0.22, "ωB97M-V_chemical_potential_less_that_with_no_outer_waters_kJ_per_mol": 8.0}, {"hydrogen_bonds_given_to_the_outer_waters": 0, "hydrogen_bonds_taken_from_them": 5, "ωB97M-V_charge_on_them_e": -0.22, "ωB97M-V_chemical_potential_less_that_with_no_outer_waters_kJ_per_mol": 6.3}, {"hydrogen_bonds_given_to_the_outer_waters": 0, "hydrogen_bonds_taken_from_them": 6, "ωB97M-V_charge_on_them_e": -0.24, "ωB97M-V_chemical_potential_less_that_with_no_outer_waters_kJ_per_mol": 8.5}]}, {"species": "[Pt(NO₃)₂(H₂O)₂]", "spin": "singlet", "spins_tried": ["singlet"], "coordination_number": 4, "shape": "square planar", "opposite_each_other": ["H₂O and O of NO₃", "H₂O and O of NO₃"], "bonds_to_the_centre": [{"donor": "O of NO₃", "B3LYP-D4_lengths_Å": [2.028, 2.029], "ωB97M-V_bond_orders": [0.39, 0.39]}, {"donor": "H₂O", "B3LYP-D4_lengths_Å": [2.044, 2.044], "ωB97M-V_bond_orders": [0.37, 0.37]}], "ωB97M-V_charges_e": {"Pt": 0.94, "NO₃, on average": -0.66, "H₂O, on average": 0.19}, "most_positive_proton": {"on": "O", "ωB97M-V_charge_e": 0.452, "B3LYP-D4_bond_length_Å": 0.975}, "ωB97M-V_levels_eV": {"highest filled": -10.045, "lowest empty": 0.257}, "ωB97M-V_dipole_D": 13.5, "ωB97M-V_SMD_solvation_energy_kJ_per_mol": -94.3, "CCSD_T1_diagnostic": 0.019, "B3LYP-D4_zero_point_energy_kJ_per_mol": 222.7, "symmetry_number": 2, "searched": {"relaxations by the learned potential": 264, "constitutions ranked by DFT": 11, "forms that DFT began to relax": 9}, "B3LYP-D4_harmonic_wavenumbers_cm⁻¹": "27 35 71 84 103 177 182 213 221 250 291 314 342 349 356 482 488 734 748 768 772 788 788 799 808 948 950 1051 1062 1295 1309 1518 1523 1581 1584 3384 3391 3722 3725", "B3LYP-D4_atoms_Å": "Pt 0.000 0.000 0.000; O 0.362 1.758 0.945; N 1.414 2.068 1.649; O 1.420 3.183 2.149; O 2.340 1.259 1.785; O -1.666 1.053 -0.480; N -2.732 0.601 -1.078; O -2.802 -0.585 -1.424; O -3.631 1.407 -1.263; O 1.748 -0.943 0.485; O -0.493 -1.745 -0.944; H 1.589 -1.749 1.011; H -1.409 -1.597 -1.291; H 2.230 -0.304 1.068; H 0.082 -1.915 -1.714", "its_clusters_with_outer_waters": [{"hydrogen_bonds_given_to_the_outer_waters": 3, "hydrogen_bonds_taken_from_them": 4, "ωB97M-V_charge_on_them_e": 0.2, "B3LYP-D4_bonds_to_the_centre_Å": {"O of NO₃": [2.017, 2.035], "H₂O": [2.032, 2.051]}, "ωB97M-V_chemical_potential_less_that_with_no_outer_waters_kJ_per_mol": -17.4}], "the_first_cluster's_B3LYP-D4_atoms_Å": "Pt 0.000 0.000 0.000; O 0.693 1.280 1.423; N 1.075 0.896 2.607; O 1.390 1.775 3.396; O 1.110 -0.311 2.878; O -1.296 1.470 -0.476; N -2.543 1.443 -0.048; O -2.910 0.532 0.681; O -3.255 2.364 -0.428; O 1.442 -1.409 0.378; O -0.730 -1.175 -1.489; H 1.212 -2.314 -0.008; H -1.674 -0.930 -1.759; H 1.536 -1.491 1.347; H -0.180 -1.056 -2.339; O 1.994 -1.063 5.528; H 1.695 -0.801 4.636; H 1.905 -2.027 5.539; O -1.606 2.535 -4.816; H -1.162 2.836 -5.623; H -1.659 1.553 -4.902; O 2.013 1.316 -3.078; H 1.296 1.962 -2.850; H 2.528 1.718 -3.815; O 4.317 -4.525 -4.112; H 3.708 -3.890 -3.663; H 5.027 -4.679 -3.471; O 3.525 2.333 -5.158; H 3.917 3.199 -4.966; H 3.009 2.476 -5.968; O 2.546 -2.754 -2.954; H 1.982 -3.185 -2.278; H 2.969 -2.000 -2.470; O 0.621 -0.899 -3.683; H 1.154 -0.069 -3.535; H 1.273 -1.635 -3.616; O 3.433 -0.535 -1.555; H 2.891 -0.727 -0.768; H 2.941 0.177 -2.025; O -1.760 -0.214 -4.834; H -0.878 -0.565 -4.562; H -1.997 -0.679 -5.651; O -0.078 2.994 -2.567; H -0.588 2.578 -1.847; H -0.631 2.857 -3.375; O -3.063 -0.492 -2.438; H -2.750 -0.422 -3.374; H -3.723 -1.201 -2.437; O 0.722 -3.537 -0.927; H -0.114 -3.124 -1.219; H 0.484 -4.381 -0.513"}], "run_times": ["a search by a learned potential (OrbMol-v2, with a cheap continuum), with single points by B3LYP-D4 in C-PCM water in PySCF, 3 runs (3 to 17 atoms): 18 to 277 s each on 8 vCPUs (AMD EPYC).", "relaxation of the likeliest forms by B3LYP-D4 in C-PCM water, in PySCF, 6 runs (14 to 18 atoms): 113 to 885 s each on 8 vCPUs (AMD EPYC, Intel Xeon).", "a search by a learned potential (OrbMol-v2, with a cheap continuum), with single points and forces by B3LYP-D4 in C-PCM water in PySCF, 2 runs (17 atoms): 176 to 285 s each on 8 vCPUs (AMD EPYC, Intel Xeon).", "relaxation of the likeliest forms by B3LYP-D4 in C-PCM water, in PySCF, 3 runs (3 to 4 atoms): 17 to 21 s each on 4 vCPUs (AMD EPYC).", "vibrations by B3LYP-D4 in C-PCM water, in PySCF, 3 runs (3 to 4 atoms): 5 to 17 s each on 4 vCPUs (AMD EPYC, Intel Xeon).", "def2-TZVPD single points in PySCF, in four functionals in SMD water, and in ωB97M-V also in C-PCM and a vacuum, 20 runs (3 to 15 atoms): 11 to 762 s each on 4 vCPUs (AMD EPYC, Intel Xeon).", "vibrations by B3LYP-D4 in C-PCM water, in PySCF, 5 runs (14 to 15 atoms): 180 to 301 s each on 16 vCPUs (AMD EPYC).", "a search of outer waters by a learned potential (OrbMol-v2, with a cheap continuum), 8 runs (40 to 51 atoms): 609 to 1,151 s each on 32 vCPUs (AMD EPYC, Intel Xeon).", "relaxation with outer waters by B3LYP-D4 in C-PCM water, in PySCF, 8 runs (40 to 51 atoms): 299 to 1,213 s each on 16 vCPUs (AMD EPYC, Intel Xeon).", "vibrations with outer waters by B3LYP-D4 in C-PCM water, in PySCF, 12 runs (40 to 51 atoms): 1,091 to 3,053 s each on 32 vCPUs (AMD EPYC, Intel Xeon).", "def2-TZVPD single points in PySCF, in three functionals in SMD water, 2 runs (50 atoms): 1,036 to 1,087 s each on 16 vCPUs (AMD EPYC, Intel Xeon).", "def2-TZVPD single points in PySCF, in three functionals in SMD water, 4 runs (40 atoms): 998 to 1,129 s each on 8 vCPUs (AMD EPYC, Intel Xeon).", "a search by a learned potential (OrbMol-v2, with a cheap continuum), with single points and forces by B3LYP-D4 in C-PCM water in PySCF, 3 runs (17 to 18 atoms): 254 to 379 s each on 16 vCPUs (AMD EPYC).", "def2-TZVPD single points in PySCF, in three functionals in SMD water, 2 runs (51 atoms): 877 to 909 s each on 32 vCPUs (AMD EPYC, Intel Xeon).", "a search by a learned potential (OrbMol-v2, with a cheap continuum), with single points by B3LYP-D4 in C-PCM water in PySCF (4 atoms): 33 s on 16 vCPUs (Intel Xeon)."]}